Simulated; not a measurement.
{"property": "migration barrier of a dopant or an impurity", "host": "SnO", "host_structure": "tetragonal", "guest": "C", "defect": "interstitial C", "charge": -2, "unpaired_electrons": 0, "choice_of_charge": "A rough first look in r²SCAN tried the charges +4, +2, 0 and −2, and set aside +4, for which it had no lowest form that held its carriers. This one was taken as the lowest of the rest over part of the gap. It needn't be the stable one at a given Fermi level.", "definition": "The highest point of the lowest path that was found on which the guest can travel without end in at least one direction, counted from the defect's lowest form (a form is a relaxed local minimum), at a fixed charge and spin. As for diffusion in equilibrium, the path needn't pass through that form, though a guest that starts there has to get out of it first. The guest may take a host atom's site while that atom stays beside it (within 3.3 Å for the lowest form, unless the path has a lower one, and about 4.7 Å on the way, or 0.3 Å more in the larger cell). It leaves out the energy to form the defect, and any trapping at others.", "method": "Plane-wave PAW DFT in our DFT code, on the host's r²SCAN lattice, with the supercell fixed and all atoms free. Forms were relaxed from many starts and joined by climbing-image elastic bands, in r²SCAN at 420 eV, in 64 sites with one mean-value k-point. The search then went on from its low forms and hops in 216 sites with one mean-value k-point. In all it took 136 relaxations and 117 bands in r²SCAN. r²SCAN's barrier is from single points on the deciding structures, at 520 eV with 2×2×2 k-points. HSE06's adds to each of those the change from r²SCAN to HSE06 in the 64-site cell, where both relaxed the forms and the bands. HSE06 had no search of its own. The barrier has no spin polarisation. Single points at 420 eV, with the searches' k-points, then tested the lowest form and the highest saddle against r²SCAN's triplet and, if that lay under 2.5 eV above, against a start with opposite spins. Warnings about magnetism can come from those. A charged cell has a uniform background, and no correction, which would nearly cancel in a barrier. There is no zero-point, thermal, spin–orbit or added dispersion term.", "known_errors": "Against measured barriers of interstitials, r²SCAN missed 13 in covalent semiconductors, mostly silicon, by 0.11 eV on average (at worst 0.75 too low); 5 of H, Li and He in TiO₂, SnO₂ and In₂O₃ by 0.42 eV on average (at worst 1.15 too low); and 10 loosely measured ones, most in nitrides, by 0.43 eV on average (at worst 1.15 too low). HSE06 did about as well. None was of a halogen or in HfO₂, ZrO₂ or Al₂O₃, and a measured barrier can include trapping or be along a harder direction. The search can miss a lower form or path. A second one, with other random starts and twice the effort, moved 3 of 97 barriers by over 0.1 eV. VASP, on the same structures, came within 0.02 eV of 18 r²SCAN barriers of closed-shell defects in hosts with a gap, on average, and 0.11 at worst.", "doubts": ["Some of these results are doubtful; see the notes after them."], "migration_barrier_eV": {"r2SCAN": 1.3, "HSE06": 1.44}, "r2SCAN_barrier_is_for_travel": "within the (0 0 1) plane", "directions": {"about": "These are r²SCAN's as relaxed, and those by extent count from form A. Directions and planes are in the conventional cell, and stand for their equivalents, which together may span more dimensions than one path does. All but the lowest had a lighter search, and so are upper bounds.", "r2SCAN_barriers_by_extent_of_travel_eV": {"within the (0 0 1) plane": 1.29, "in all three dimensions": 1.96}}, "path": {"about": "Structures and energies here are r²SCAN's as relaxed, before the final single points, and energies count from form A. A letter stands for all of a form's copies by symmetry, and a hop may be taken either way. Up to five of the lowest forms are listed, with those on the path. Other atoms than those named may lie well off their sites.", "forms": {"A": {"r2SCAN_energy_eV": 0.0, "is": "C between the sites. Nearest to the guest are 1 Sn at 2.05 Å and 3 Sn at 2.28 to 2.42 Å."}, "B": {"r2SCAN_energy_eV": 0.07, "is": "C between the sites. Nearest to the guest are 1 Sn at 2.04 Å and 2 Sn at 2.28 Å."}, "C": {"r2SCAN_energy_eV": 0.2, "is": "C on a site of O, with a displaced O atom 3.0 Å from it. Nearest to the guest are 4 Sn at 2.16 to 2.19 Å."}, "D": {"r2SCAN_energy_eV": 0.23, "is": "C on a site of O, with a displaced O atom 3.2 Å from it. Nearest to the guest are 4 Sn at 2.15 to 2.17 Å."}, "E": {"r2SCAN_energy_eV": 0.78, "is": "C on a site of O, with a displaced O atom 1.4 Å from it. Nearest to the guest are 1 O at 1.41 Å."}}, "hops": [{"hop": 1, "between": ["A", "B"], "largest_moves": "Sn by 0.4 Å", "r2SCAN_energies_along_it_eV": [0.0, 0.01, 0.03, 0.07, 0.07]}, {"hop": 2, "between": ["B", "B"], "largest_moves": "C by 3.5 Å", "r2SCAN_energies_along_it_eV": [0.07, 0.39, 0.96, 1.15, 1.29, 0.94, 0.21, 0.07], "is_the_highest": true}], "a_sequence_of_hops_that_repeats": [1, 2, 1], "at_the_highest_saddle": "Nearest to the guest are 4 Sn at 2.10 to 2.26 Å."}, "r2SCAN_as_relaxed_by_sites_in_the_supercell_eV": {"64": 1.2, "216": 1.29, "64, for the larger cell's form and saddle": 1.25}, "structures": {"about": "The cells are the host's r²SCAN ones. The atoms are those within 4.5 Å of the guest, in Å from it, as r²SCAN relaxed them. The saddle needn't lie beside the lowest form.", "space_group": "P4/nmm (129)", "conventional_cell_ang": [[3.808, 0.0, 0.0], [0.0, 3.808, 0.0], [0.0, 0.0, 4.94]], "supercell_ang": [[-11.423, 11.423, 0.0], [-11.423, -11.423, 0.0], [11.423, 0.0, 14.819]], "lowest_form": ["C 0.00 0.00 0.00", "Sn -0.12 -0.12 2.04", "Sn -1.70 1.36 -0.69", "Sn 1.36 -1.70 -0.69", "Sn 1.61 1.61 -0.80", "O 1.80 -0.13 -2.15", "O -0.13 1.81 -2.15", "O -2.08 -0.17 -2.19", "O -0.17 -2.08 -2.20", "Sn -2.07 -2.07 -1.00", "Sn -0.14 -0.14 -3.29", "O 1.77 -0.13 2.97", "O -0.14 1.77 2.97", "O -0.14 -2.03 2.90", "O -2.04 -0.13 2.90", "Sn 3.62 -0.15 1.66", "Sn -0.16 3.63 1.65", "Sn -0.16 -3.95 1.65", "Sn -3.96 -0.16 1.65"], "highest_saddle": ["C 0.00 0.00 0.00", "Sn 0.00 -1.81 1.06", "Sn 0.00 1.89 1.21", "Sn -1.78 0.31 -1.37", "Sn 1.78 0.31 -1.37", "O 0.00 0.46 -2.77", "O 0.00 0.63 2.87", "O -1.78 -1.60 2.29", "O 1.78 -1.60 2.29", "O -1.84 -1.55 -2.55", "O 1.84 -1.55 -2.55", "O 2.05 2.07 2.13", "O -2.05 2.07 2.13", "Sn 1.97 0.25 3.47", "Sn -1.97 0.25 3.47", "Sn 0.00 -1.52 -3.78", "Sn 1.81 -3.53 -1.49", "Sn -1.81 -3.53 -1.49", "O 1.99 2.30 -2.98", "Sn -3.76 -1.70 1.07", "Sn 3.76 -1.70 1.07", "O -1.99 2.30 -2.98", "O 0.00 -3.64 2.27", "O -3.91 0.15 2.16", "O 3.91 0.15 2.16", "O 0.00 3.87 2.26", "O 0.00 -3.53 -2.76"]}, "notes_on_the_results": {"doubts": ["In r²SCAN a form with the displaced host atom further from the guest, or the host further rearranged, lies up to 0.8 eV below the lowest compact form. It isn't the zero here, so the barrier may be too low by that much, or the defect may break up before it travels."]}, "warnings_in_any_run_including_those_set_aside": {"cutoff_below_recommended": "The cutoff of 420 eV is below the recommended 500 eV.", "lost_moment": "An atom or the cell lost its initial magnetic moment.", "neb_end_point": "The last end point is at least 0.060 eV higher than another geometry on the same side of the energy maximum, so the barrier from this end point is underestimated.", "barrier_in_doubt": "The path is highest at an end point, so it has no barrier, to the accuracy of force_tolerance.", "gap_may_close": "The band gap may be spurious or overestimated because this calculation uses exact exchange with too few k-points."}, "run_times": ["a first look at one charge, with several r²SCAN relaxations side by side, in our DFT code (65 atoms): 395 s on 16 vCPUs (AMD EPYC).", "a stretch of the search, which is many r²SCAN relaxations and elastic bands, in our DFT code, 6 runs (65 to 217 atoms): 3,692 to 6,564 s each on 16 vCPUs (AMD EPYC).", "r²SCAN single point, in our DFT code, 2 runs (65 atoms): 18 to 20 s each on 16 vCPUs (AMD EPYC).", "r²SCAN single point, at the higher cutoff and on the finer mesh, in our DFT code, 5 runs (217 atoms): 334 to 485 s each on 16 vCPUs (AMD EPYC).", "relaxations in r²SCAN and then in HSE06, in our DFT code, 3 runs (65 atoms): 84 to 101 s each on 16 vCPUs (AMD EPYC).", "elastic bands in r²SCAN and then in HSE06, with their ends' relaxations, in our DFT code, 2 runs (65 atoms): 547 to 737 s each on 16 vCPUs (AMD EPYC).", "HSE06 single point, in our DFT code (65 atoms): 64 s on 16 vCPUs (AMD EPYC).", "r²SCAN single points that test a closed shell against spin-polarised states, in our DFT code (217 atoms): 2,594 s on 16 vCPUs (Intel Xeon).", "r²SCAN and HSE06 single points that test a closed shell against spin-polarised states, in our DFT code, 2 runs (65 atoms): 394 to 435 s each on 16 vCPUs (AMD EPYC)."]}